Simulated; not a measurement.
{"formula": "ZrSeS", "space_group": "P3m1", "property": "relaxed structure and ground state", "method": {"name": "optB88-vdW", "program": "VASP 6.6.1", "in_general": "The crystal is relaxed with density functional theory in VASP, a plane-wave PAW code, using optB88-vdW, a nonlocal van der Waals functional, with spin. DFT starts from a learned potential's guess (PET-MAD or PET-OMat) where that lies near the starting structure, and from the starting structure too where the guess goes far. A few collinear magnetic orders are tried wherever a moment survives, and the relaxation keeps the starting symmetry unless such an order lowers it. All this is at 0 K, for perfectly ordered crystals, without zero-point energy, spin–orbit coupling or a Hubbard U. VASP gives the energies, forces and stresses, and our own optimiser moves the atoms and the cell, with the stress corrected for the finite cutoff.", "caveats": ["Real crystals have S and Se mixed at random. This is an ordered model, with S on one side of each layer and Se on the other."]}, "values": {"volume_Å3_per_atom": 24.34, "density_g_per_cm3": 4.6, "formation_energy_eV_per_atom": -1.544, "band_gap_eV": 0.58, "least_direct_gap_eV": 1.22, "magnetic_order": "none"}, "structure": {"cell": {"a": 3.736, "c": 6.042}, "sites": [["Zr", "1a", 0, 0, 0], ["Se", "1b", "1/3", "2/3", 0.272], ["S", "1c", "2/3", "1/3", 0.7686]], "relaxed_in": "optB88-vdW", "starting_structure": "a calculated one from the Materials Project", "before_relaxation": {"space_group": "P3m1", "cell": {"a": 3.75, "c": 6.235}, "sites": [["Zr", "1a", 0, 0, 0], ["Se", "1b", "1/3", "2/3", 0.2591], ["S", "1c", "2/3", "1/3", 0.7784]]}}, "notes_on_the_results": {"notes": ["Relaxed ZrSeS: space group P3m1, 3 atoms in the primitive cell, 24.34 Å³ per atom, 4.60 g/cm³", "Neighbours: Zr has 3 S at 2.57 Å and 3 Se at 2.71 Å [ZrS₃Se₃ octahedron, angles 87 to 93°]. Se has 3 Zr at 2.71 Å. S has 3 Zr at 2.57 Å. The shortest Zr–Zr distance is 3.74 Å.", "The strongest bonds, judged by their lengths, form layers, and the shortest contact between those is Se–S at 3.70 Å.", "Formation energy: −1.544 eV per atom, from hcp Zr (space group P6_3/mmc), trigonal Se (space group P3_121) and orthorhombic S₈ (space group Fddd).", "Magnetism: no moments survive from a start with parallel spins.", "Band gap (optB88-vdW): 0.58 eV, indirect, from Γ to L. The least direct gap is 1.22 eV, at Γ."]}, "run_times": {"this_calculation": ["VASP, optB88-vdW single point, 2 runs (3 atoms): 17 s (75 k-points, spin-polarised, light settings) and 26 s (384 k-points) on 16 vCPUs (Intel Xeon).", "The learned potential PET-OMat, finite-difference Hessian to precondition DFT's relaxation, 2 runs (3 atoms): 7 to 10 s each on 4 vCPUs (AMD EPYC).", "VASP, optB88-vdW relaxation, 2 runs (3 atoms): 53 s (320 k-points, 3 steps) and 74 s (144 k-points, 6 steps) on 16 vCPUs (Intel Xeon).", "VASP, optB88-vdW single point with band energies (3 atoms, 320 k-points, bands at 249 k-points): 39 s on 16 vCPUs (Intel Xeon).", "Together these used 57 vCPU-minutes."]}}